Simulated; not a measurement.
{"formula": "AlN", "space_group": "F-43m", "property": "the optical frequencies, with the atoms that move in each", "method": {"name": "lattice dynamics at Γ, starting from the crystal as relaxed in r²SCAN+D3", "program": "our DFT code", "run_in": "r²SCAN+D3", "as_run": ["Our DFT code calculated the vibrations at Γ by perturbation theory in r²SCAN+D3, for the relaxed crystal."], "in_general": "The harmonic frequencies at the zone centre of the primitive cell are calculated in the ground state's own method and magnetic order, for a metal or an insulator. They leave out the longitudinal shift, anharmonicity and the rest of the zone, so they can't show that a crystal is stable. Against 15 or more crystals' measurements, r²SCAN's and HSE06's highest frequency was typically 2 or 3% off, more if soft. Our DFT code gives the force constants, or VASP the forces on displaced atoms, from which our own scripts take them. The scripts impose the crystal's symmetry and the acoustic sum rule, and find the modes."}, "notes": ["Our DFT code calculated the vibrations at Γ by perturbation theory in r²SCAN+D3, for the relaxed crystal."], "structure": {"cell": {"a": 4.356}, "sites": [["Al", "4a", 0, 0, 0], ["N", "4c", 0.25, 0.25, 0.25]], "relaxed_in": "r²SCAN+D3", "starting_structure": "a calculated one from the Materials Cloud three-dimensional crystals database, as copied in the data set Massive Atomic Diversity"}, "values": {"lowest_optical_vibration_at_Γ_in_cm⁻¹": 673, "highest_vibration_at_Γ_without_the_longitudinal_shift_in_cm⁻¹": 673}, "notes_on_the_results": {"notes": ["Optical vibrations at Γ in cm⁻¹: 673 (×3). Its kinetic energy is 66% N and 34% Al. In a polar crystal these are the transverse frequencies.", "Each element's frequency in cm⁻¹, if one of its atoms moved in every primitive cell, all in step, with the other atoms held, as a root mean square over sites and directions: Al 393 and N 546. That leaves out the forces between an atom and its own copies, the nearest 3.1 Å away, so an atom that moved alone could be far faster. The root mean square of all the frequencies at Γ, with the three acoustic ones as zero, is 476 cm⁻¹."]}, "run_times": {"this_calculation": ["Our DFT code, r²SCAN+D3 DFPT Γ-point phonons with their ground state (2 atoms, 432 k-points): 2 s on 4 vCPUs (Intel Xeon)."]}}